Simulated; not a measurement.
{"formula": "EuVO4", "space_group": "I4_1/a", "property": "infrared spectrum", "method": {"name": "r²SCAN, from the harmonic vibrations at Γ and the Born charges, with those charges from Berry phases, and with the electronic permittivity in HSE06", "program": "dft", "known_error": "In our tests of r²SCAN on 200 measured infrared and Raman lines of 41 crystals, half of the frequencies were within 1.6% and nine in ten within 7%, soft ones worst, but no intensity was compared with a measurement; none of those tests was on a magnet."}, "notes": ["In our tests HSE06's electronic permittivity was 5% below the measured one in MnO, but 20 and 51% above it in two compounds of Eu.", "By symmetry, the optical modes are 3Ag + 5Bg + 5Eg, seen in Raman spectra alone; 4Au + 4Eu, seen in infrared spectra alone; and 3Bu, seen in neither.", "Only a few kinds of bond are examined in naming a mode's motion, so it may also stretch others.", "The lines are at their harmonic, transverse frequencies. Stability away from Γ wasn't calculated. Intensities are areas, averaged over directions and for a mole of the formula as it's written. A relative one has the largest as 100, and is null where symmetry forbids the line. Brackets give the direction of the field that is absorbed. Only the main shares of the kinetic energy are given.", "The remaining notes are on the crystal's structure and ground state.", "A real form can lie above another if it is made at high pressure or temperature. DFT can also misrank two forms, as r²SCAN puts rutile above anatase, and hcp Co above bcc.", "r²SCAN puts Eu's filled 4f levels too high, which narrows the gap of a compound of divalent Eu or closes it, and its volume can be 5% too small. It also binds trivalent Eu too weakly, by about 0.6 eV for each Eu atom beyond its usual error, in our test against measurement.", "Beside the open 4f shell of trivalent Ce, Eu or Yb, the gap in r²SCAN usually opens at the 4f levels, and was 4 to 8 times too narrow in our tests on five oxides.", "r²SCAN can choose the wrong magnetic order, or give one to a crystal that really has none."], "caution": "The crystal's structure or ground state is in some doubt; see the notes after the results.", "values": {"infrared_active_lines": 8, "strongest_line_cm-1": 714, "its_intensity_km_per_mol": 4800, "total_intensity_km_per_mol": 8150, "highest_polar_longitudinal_frequency_cm-1": 953, "lines": [{"frequency_cm-1": 115, "symmetry": "Eg", "relative_intensity": null, "raman_active": true, "kinetic_energy": "Eu 95%"}, {"frequency_cm-1": 141, "symmetry": "Bg", "relative_intensity": null, "raman_active": true, "kinetic_energy": "Eu 73%, V 19%"}, {"frequency_cm-1": 151, "symmetry": "Eu (⊥ c)", "relative_intensity": 13, "raman_active": false, "kinetic_energy": "O 70%, Eu 25%"}, {"frequency_cm-1": 170, "symmetry": "Au (∥ c)", "relative_intensity": 5, "raman_active": false, "kinetic_energy": "Eu 41%, V 35%, O 24%"}, {"frequency_cm-1": 171, "symmetry": "Bg", "relative_intensity": null, "raman_active": true, "kinetic_energy": "V 40%, O 33%, Eu 26%", "motion": "shifts VO₄ groups"}, {"frequency_cm-1": 189, "symmetry": "Eg", "relative_intensity": null, "raman_active": true, "kinetic_energy": "O 61%, V 36%", "motion": "shifts VO₄ groups"}, {"frequency_cm-1": 211, "symmetry": "Eu (⊥ c)", "relative_intensity": 8, "raman_active": false, "kinetic_energy": "O 61%, V 21%, Eu 17%", "motion": "stretches Eu–O"}, {"frequency_cm-1": 236, "symmetry": "Ag", "relative_intensity": null, "raman_active": true, "kinetic_energy": "O 100%", "motion": "turns VO₄ groups"}, {"frequency_cm-1": 278, "symmetry": "Au (∥ c)", "relative_intensity": 3, "raman_active": false, "kinetic_energy": "O 86%", "motion": "bends VO₄ groups"}, {"frequency_cm-1": 293, "symmetry": "Eg", "relative_intensity": null, "raman_active": true, "kinetic_energy": "O 80%, V 20%", "motion": "turns VO₄ groups"}, {"frequency_cm-1": 300, "symmetry": "Bu", "relative_intensity": null, "raman_active": false, "kinetic_energy": "O 100%", "motion": "turns VO₄ groups"}, {"frequency_cm-1": 345, "symmetry": "Ag", "relative_intensity": null, "raman_active": true, "kinetic_energy": "O 100%", "motion": "bends VO₄ groups"}, {"frequency_cm-1": 356, "symmetry": "Eu (⊥ c)", "relative_intensity": 4, "raman_active": false, "kinetic_energy": "O 84%, V 16%", "motion": "bends VO₄ groups"}, {"frequency_cm-1": 361, "symmetry": "Bg", "relative_intensity": null, "raman_active": true, "kinetic_energy": "O 98%", "motion": "bends VO₄ groups"}, {"frequency_cm-1": 405, "symmetry": "Bg", "relative_intensity": null, "raman_active": true, "kinetic_energy": "O 96%", "motion": "bends VO₄ groups"}, {"frequency_cm-1": 421, "symmetry": "Eg", "relative_intensity": null, "raman_active": true, "kinetic_energy": "O 92%", "motion": "bends VO₄ groups"}, {"frequency_cm-1": 459, "symmetry": "Au (∥ c)", "relative_intensity": 2, "raman_active": false, "kinetic_energy": "O 97%", "motion": "bends VO₄ groups"}, {"frequency_cm-1": 464, "symmetry": "Bu", "relative_intensity": null, "raman_active": false, "kinetic_energy": "O 100%", "motion": "bends VO₄ groups"}, {"frequency_cm-1": 714, "symmetry": "Eu (⊥ c)", "relative_intensity": 100, "raman_active": false, "kinetic_energy": "O 61%, V 39%", "motion": "stretches V–O antisymmetrically"}, {"frequency_cm-1": 716, "symmetry": "Au (∥ c)", "relative_intensity": 34, "raman_active": false, "kinetic_energy": "O 69%, V 31%", "motion": "stretches V–O antisymmetrically"}, {"frequency_cm-1": 735, "symmetry": "Eg", "relative_intensity": null, "raman_active": true, "kinetic_energy": "O 65%, V 35%", "motion": "stretches V–O antisymmetrically"}, {"frequency_cm-1": 795, "symmetry": "Bg", "relative_intensity": null, "raman_active": true, "kinetic_energy": "O 65%, V 35%", "motion": "stretches V–O antisymmetrically"}, {"frequency_cm-1": 828, "symmetry": "Bu", "relative_intensity": null, "raman_active": false, "kinetic_energy": "O 100%", "motion": "stretches V–O symmetrically"}, {"frequency_cm-1": 837, "symmetry": "Ag", "relative_intensity": null, "raman_active": true, "kinetic_energy": "O 100%", "motion": "stretches V–O symmetrically"}]}, "structure": {"origin_choice": 2, "cell": {"a": 5.094, "c": 11.4}, "sites": [["Eu", "4a", 0, 0.25, 0.125], ["V", "4b", 0, 0.25, 0.625], ["O", "16f", 0.1404, 0.0007, 0.7054]], "relaxed_in": "r²SCAN", "starting_structure": "a calculated one from the Materials Project"}, "ground_state": {"method": "r²SCAN", "program": "dft", "energy_above_hull_meV_per_atom": 12, "magnetic_order": "ferromagnetic", "kind_of_order_is_decided_in_this_method": false}, "notes_on_the_results": {"notes": ["The Born charges, as means over directions and each element's atoms, are 4.78 for Eu, 5.10 for V and −2.47 for O. A line's dipole needn't follow from the mean Born charges, since their principal values run from −4.62 to −1.13 for O.", "The remaining notes are on the crystal's structure and ground state.", "The crystal lies 12 meV per atom above another structure of this formula, one from the Materials Project in space group I4_1/amd.", "Its Eu has a moment of about 6 μB, which marks it as trivalent, or nearly so. The real trivalent ion has no moment in its ground state, since its orbital moment, which is left out here, cancels its spin. r²SCAN also puts its one empty majority-spin 4f level at or just above the Fermi level, which closes any real gap or makes it far too narrow.", "The magnetic order is undecided, since the lowest states are too close to rank with confidence.", "The gap depends on the order: in r²SCAN and on the same k-points, another state, with opposed spins and no net moment, has a gap that is 0.08 eV wider."]}, "run_times": {"this_property": ["r²SCAN finite-difference Γ-point phonons with their ground state (12 atoms, 256 k-points, spin-polarised): 8.9 min on 16 vCPUs (Intel Xeon).", "r²SCAN single point with Berry-phase polarisation, 11 runs (12 atoms, 8×8×8 k-mesh, spin-polarised): 18 s to 2.8 min each on 16 vCPUs (Intel Xeon), summing to 17 min.", "HSE06 single point (12 atoms, 75 k-points, spin-polarised): 83 s on 16 vCPUs (Intel Xeon).", "HSE06 DFPT permittivity and Born charges with their ground state (12 atoms, 75 k-points, further k-points of its own for the field's response, spin-polarised): 5.4 min on 32 vCPUs (Intel Xeon).", "Together these used 10 vCPU-hours."]}}